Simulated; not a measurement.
{"formula": "MgRh2Ga", "space_group": "Fm-3m", "property": "Bader charges", "method": {"name": "r²SCAN, with Bader's analysis of the density", "program": "our DFT code", "known_error": "In our tests on over 100 crystals, our DFT code's and VASP's mean charges of an element differed by 0.01 e in the median, and by about 0.3 e at most, in perchlorates, where our DFT code's match a calculation with all the electrons."}, "notes": ["A Bader charge is not an oxidation state: in a salt it's usually smaller, and in an alloy it also counts how the atoms share the space.", "Our own script averages the atoms' charges, and gives any maximum of the density on a bond between two like atoms of a non-metal or metalloid to those atoms.", "Electrons between the atoms, as in an electride, count as an atom's unless the density has a maximum there."], "structure": {"cell": {"a": 6.055}, "sites": [["Mg", "4a", 0, 0, 0], ["Rh", "8c", 0.25, 0.25, 0.25], ["Ga", "4b", 0.5, 0.5, 0.5]], "relaxed_in": "r²SCAN", "starting_structure": "a calculated one from the Open Quantum Materials Database"}, "values": {"mean_charges_e": {"Mg": 1.6, "Rh": -1.03, "Ga": 0.45}, "mean_basin_volumes_Å3": {"Mg": 4.8, "Rh": 19.3, "Ga": 12.1}}, "ground_state": {"method": "r²SCAN", "program": "our DFT code", "energy_above_hull_meV_per_atom": 0, "magnetic_order": "none"}, "run_times": {"this_property": ["Our DFT code, r²SCAN single point with Bader charges (4 atoms, 16×16×16 k-mesh): 9 s on 4 vCPUs (AMD EPYC)."]}}